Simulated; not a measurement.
{"formula": "Cs3Ca2At2Cl5", "space_group": "I4/mmm", "property": "band gap", "method": {"name": "HSE06, without phonons or spin–orbit coupling, but for the values that name the coupling", "program": "dft", "known_error": "We have no test against measurement on compounds of At, and in our tests on ten ionic halides to which it gave 4 to 6 eV, HSE06 was 1.1 to 2.6 eV narrower than the measured band gap."}, "notes": ["The change that spin–orbit coupling makes to the gap is from HSE06 made self-consistent with it.", "The remaining notes are on the crystal's structure and ground state.", "Nearly all the compounds of At from which the hull is built are copies of like elements' compounds, so a missing competing phase is likelier than usual.", "Spin–orbit coupling, left out unless a result names it, is strong in At. In our r²SCAN tests it raised four astatides' formation energies by 0.2 eV per At atom, lowered KAtF₄'s by as much, and narrowed the astatides' gaps by up to 0.9 eV."], "structure": {"cell": {"a": 5.424, "c": 29.764}, "sites": [["Cs", "2a", 0, 0, 0], ["Cs", "4e", 0, 0, 0.1704], ["Ca", "4e", 0, 0, 0.4097], ["At", "4e", 0, 0, 0.3019], ["Cl", "2b", 0, 0, 0.5], ["Cl", "8g", 0, 0.5, 0.0875]], "relaxed_in": "r²SCAN+rVV10", "starting_structure": "a guess, made by putting other elements into another crystal's structure, with its cell estimated from like compounds, by learned potentials and a fit to DFT's volumes"}, "values": {"band_gap_eV": 4.8, "gap_type": "direct", "valence_top_at": "Γ", "conduction_bottom_at": "Γ", "least_direct_gap_eV": 4.8, "band_gap_with_spin_orbit_eV": 3.93, "least_direct_gap_with_spin_orbit_eV": 3.93}, "ground_state": {"method": "r²SCAN+rVV10", "program": "dft", "energy_above_hull_meV_per_atom": 0, "band_gap_eV": 4.4, "band_gap_with_spin_orbit_eV": 3.6, "magnetic_order": "none"}, "run_times": {"this_property": ["HSE06 single point with band energies (12 atoms, 25 k-points, bands at 4 k-points): 25 s on 16 vCPUs (AMD EPYC).", "HSE06 single point (12 atoms, 9 k-points): 14 s on 16 vCPUs (Intel Xeon).", "HSE06+SOC single point (12 atoms, 9 k-points): 2.7 min on 16 vCPUs (Intel Xeon).", "Together these used 53 vCPU-minutes."]}}